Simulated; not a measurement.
{"formula": "Co20Al3B6", "space_group": "Fm-3m", "property": "magnetic ground state among collinear orders", "method": {"name": "r²SCAN", "program": "dft", "known_error": "On metals of V to Ni other than oxides and halides in our tests, it told rightly whether a magnet has a net moment or is an antiferromagnet in 82 of 96, made strong magnets' net moments 14% too large on average, and gave moments to 13 of 22 that have no magnetic order."}, "notes": ["The moments are spins alone, and a site's is that within a sphere whose radius is about 0.4 of its atom's shortest bond.", "A label such as Co1 counts that element's sites, in the structure's order.", "Moments that are too large can reverse the polarisation's sign, as they do in iron.", "r²SCAN puts the magnetic metals Cr, Fe and Co too low in energy beside many of their compounds, so one that has been made can seem unstable, most of all where that element is among its competing phases.", "In our tests r²SCAN made most magnetic metals' net moments too large, a few by over half. A weak moment can be several times too large, and even a large one may not be real."], "caution": "Some of these results are doubtful; see the notes after them.", "structure": {"cell": {"a": 10.399}, "sites": [["Co", "32f", 0.3825, 0.3825, 0.3825], ["Co", "48h", 0, 0.172, 0.172], ["Al", "4a", 0, 0, 0], ["Al", "8c", 0.25, 0.25, 0.25], ["B", "24e", 0.2758, 0, 0]], "relaxed_in": "r²SCAN", "starting_structure": "a calculated one from the Materials Project"}, "values": {"magnetic_order": "ferromagnetic", "kind_of_order_is_decided_in_this_method": true, "net_moment_μB_per_formula_unit": 23.08, "magnetisation_T": 0.96, "site_moments_μB": {"Co1": 0.92, "Co2": 1.51, "Al1": -0.1, "Al2": -0.06, "B": -0.1}, "spin_polarisation_at_fermi_level_percent": -41, "list_of_orders": [{"order": "parallel spins", "energy_meV_per_magnetic_atom": 0}, {"order": "spins opposed in none of the Co2–Co2 pairs at 2.30 Å and half of the Co1–Co1 pairs at 2.44 Å", "energy_meV_per_magnetic_atom": 60}, {"order": "spins opposed in 2/3 of the Co2–Co2 pairs at 2.30 Å and none of the Co1–Co1 pairs at 2.44 Å", "energy_meV_per_magnetic_atom": 77}]}, "measured": ["Measured: saturation moment per atom 0.462 μB (tau (Cr23C6 type), per Co atom, extrapolated to 0 K and infinite field).", "Measured: saturation moment per atom 0.41 μB (Cr23C6 type)."], "ground_state": {"method": "r²SCAN", "program": "dft", "energy_above_hull_meV_per_atom": 34}, "notes_on_the_results": {"notes": ["By their coarse meshes of k-points, the list's energies can be several meV off.", "The polarisation is averaged over about 0.1 eV, and is negative since it favours the minority spin.", "This is the lowest state found from ten collinear starts. The list's distances and energies, per Co, are from rougher runs with fewer k-points, on the structure relaxed from parallel spins. With the two compared states relaxed and with the full k-points, the best other state lies 56 meV per Co higher. The list leaves out further states, from +109 up."]}}